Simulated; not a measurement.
{"formula": "CaP3", "space_group": "P-1", "property": "surface energy and work function", "of": {"face": "(0 0 1)", "terminations": ["P, with P at 1.13 Å beneath it as cut", "Ca, with P at 1.37 Å beneath it as cut"]}, "method": {"name": "r²SCAN on a slab", "program": "dft", "known_error": "In our r²SCAN tests, work functions were 0.2 eV too low on average and up to 0.7 (37 faces of 16 crystals), and five elements' mean surface energies within 21% of measurement; compounds' are untested."}, "notes": ["The surface stress is rough: in our test on one face of a metal, it went from 0.8 to 1.9 N/m with the mesh and the thickness.", "The cut breaks 19.6 Ca–P (2.91 to 3.28 Å) and 3.3 P–P (2.20 Å) bonds per nm², for the two new faces together.", "The slab's two sides differ, so its energy and stress are their means, and any pair of numbers is in the order of the terminations.", "The slab is bare and stoichiometric. A learned potential (PET-OMat) chose its cut and starting positions, from which r²SCAN relaxed it, with its middle held. A reconstruction may have been missed, and no other thickness was tried."], "caution": "Some of these results are doubtful; see the notes after them.", "values": {"mean_surface_energy_J_per_m2": 0.81, "work_function_eV": null, "mean_tensile_surface_stress_averaged_over_directions_N_per_m": 1.1, "outer_atoms_move_out_from_slab_middle_A": [{"P": -0.68}, {"Ca": -0.51}]}, "structure": {"cell": {"a": 5.592, "b": 5.658, "c": 5.682, "alpha": 69.72, "beta": 79.83, "gamma": 75.07}, "sites": [["Ca", "2i", 0.1775, 0.1404, 0.1447], ["P", "2i", 0.0993, 0.2999, 0.5967], ["P", "2i", 0.3729, 0.675, 0.8933], ["P", "2i", 0.4936, 0.3036, 0.4994]], "relaxed_in": "r²SCAN", "starting_structure": "a calculated one from the Materials Project", "slab": {"atoms": 24, "thickness_A": 15.9, "surface_cell": {"a": 5.66, "b": 5.59, "gamma": 104.9}}}, "ground_state": {"method": "r²SCAN", "program": "dft", "energy_above_hull_meV_per_atom": 0, "magnetic_order": "none"}, "notes_on_the_results": {"notes": ["The crystal has next to no gap, but the slab has one of 0.25 eV, and its Fermi level is taken at the middle of that. So its levels are unreliable, and aren't given as values.", "Relaxing forms new P–P bonds of 2.19 Å in place of severed ones.", "It moves P atoms by up to 2.2 Å, so the values are of a face that has rearranged, and may no longer end as it was cut.", "Another cut of this face gives 0.79 J/m², as the mean of its two sides.", "The remaining notes are on the crystal's structure and ground state.", "The ground state's bands, in r²SCAN, touch or overlap only slightly, and that functional can close a real gap."]}, "run_times": {"this_property": ["The learned potential PET-OMat, first guess at the structure, which DFT may not use (8 atoms): 17 s on 4 vCPUs (AMD EPYC).", "The learned potential PET-OMat, screening and relaxations of candidate slabs, 3 runs (at most 128 atoms): from 47 s (1 face) to 3.6 min (15 faces) on 16 vCPUs (AMD EPYC), summing to 5.2 min.", "r²SCAN relaxation in a fixed cell, 5 runs (cell with vacuum): from 33 s (24 atoms, 49 k-points, 7 steps) to 92 s (48 atoms, 24 k-points, 7 steps) on 16 vCPUs (AMD EPYC), summing to 4.3 min.", "r²SCAN single point, 9 runs: from 21 s (8 atoms, 1,300 k-points) to 90 s (48 atoms, 54 k-points, cell with vacuum) on 16 vCPUs (AMD EPYC), summing to 6.3 min.", "r²SCAN single point with band energies, 4 runs (24 atoms, 100 k-points, bands at 38 k-points, cell with vacuum): 47 to 68 s each on 16 vCPUs (AMD EPYC), summing to 4.1 min.", "Together these used 5.3 vCPU-hours.", "These runs were for 5 cuts of its faces together."]}}